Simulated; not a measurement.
{"subject": "Diffusion of one Ta adatom on Si(100)-(2×1), with one H on each dimer atom", "series": ["Adatoms on Si(100)-(2×1), with one H on each dimer atom, in which the adatom changes"], "substrate": "The cell has H₂₄Si₅₆ and one adatom, in 10.87 × 10.87 Å at 90°, and is 25.8 Å high. The slab was cut from the bulk crystal, with 7 atomic layers and an H-capped back. The lowest 2 layers and their H are held. Its lattice constants are r²SCAN+rVV10's. This is the flat monohydride, whereas a wafer that was last cleaned in HF is rougher and richer in H. The clean slab was relaxed in each semilocal method, also from one random shake, which found nothing lower by over 0.02 eV.", "method": {"r²SCAN+rVV10": "Plane-wave PAW in the DFT code, with a cutoff of 510 eV (the middle of a smooth one), 2 × 2 k-points shifted off Γ, Gaussian smearing of 0.01 eV extrapolated to zero, and a dipole correction. Spin is collinear, with a free moment. Each site and saddle is converged to 0.03 eV/Å on DFT's own forces, and each saddle's DFT curvature along its path is negative or nearly zero, unless a doubt says otherwise. Forces had an SCF tolerance of 1e-6 eV an atom, which is looser than the default. Each energy had the default, and the program's search for lower electronic states.", "rev-vdW-DF2": "Converged in the same way in the same cell, with a cutoff of 510 eV. Its points began at r²SCAN+rVV10's, and it had no search of its own for other sites or paths.", "PBEsol": "Converged in the same way in the same cell, with a cutoff of 510 eV. r²SCAN+rVV10's points didn't give its barriers, so it had a search of its own, from those paths.", "HSE06+D3(BJ)": "Single points on r²SCAN+rVV10's structures, at 510 eV, with the search for lower electronic states. D3 has its published weights, under which its coefficients can jump along a path, so the barriers are HSE06's without it. Only each route's highest saddle was repeated.", "search": "The learned potential PET-MAD-S v1.6.0, corrected to this case's 607 r²SCAN+rVV10 points, proposed the structures. From 15 unlike places it found 37 sites and traced 93 paths between sites. Exchange with the surface's atoms isn't covered. Every energy here is DFT's, but which sites a saddle joins, and the stability of each point in other directions, rest on that corrected potential. Two uncorrected potentials also relaxed starts on and between the surface's caps. DFT tried 4 proposals of theirs, which gave a site under the lowest until then. One more round let routes stop at minima beneath the surface that lie above the lowest site, and gave no clearly lower route on the corrected potential.", "left_out": "The energies have no zero-point or thermal part, and no spin–orbit coupling. The cell is neutral, and the surface has no defects but those named."}, "known_errors": ["Against 87 measured barriers on flat faces, mostly of metals, r²SCAN+rVV10's median error is 26% (0.08 eV), more often too high than too low, which misses our mark of 20%. Between cases that share an adatom or a substrate and differ by over 0.1 eV, it has the right order in 169 of 186 pairs, with a mean error of 47% of the mean difference. The measurements have errors too, and those of different laboratories sometimes differ severalfold. Only 9 of them aren't on metals (Ge(001), Si(001), TiO2(110), graphene), and there the median error is 31% (0.09 eV), or 26% in PBEsol.", "Against 26 measured adsorption energies of metal atoms, nearly all on metals, r²SCAN+rVV10's median error is 26% (0.53 eV; always guessing the measured median gives 15%), and it binds too strongly in 21. That misses our mark of 10%.", "A harder search from other starts, begun on another potential, was made for 19 random cases of this sort (4 slower ones, on the less symmetric faces above all, had not ended, and may do worse). It changed 1 of 18 barriers by over 0.03 eV (+0.12 eV), and 3 more had a value in only one of the searches. Rearranged structures are only met by chance, and it met one over 0.1 eV below the usual search's lowest in 4 of those cases. In one its lowest site was 0.1 eV (3%) lower.", "Thicker or wider slabs of this sort weren't tried with an adatom."], "meanings": "An adsorption energy is from the clean slab and the free atom, and is negative where the atom binds. A barrier for hopping is the highest saddle on the lowest route that was found from the adatom's lowest site to a copy of it, less that site's energy. A structure counts as rearranged, and not as a site, if an atom of the slab has left its place, or if the adatom lies over 2 Å below where it would touch the slab from above (by covalent radii). Hydrogen isn't counted in that height, and at a site the hydrogens may have turned, and one may have left its atom, by up to 4.2 Å.", "doubts": ["Some of these results are doubtful; see the notes after them."], "energies_eV": {"barrier for hopping, in the easiest direction": {"r²SCAN+rVV10": 1.024, "rev-vdW-DF2": 0.961, "HSE06": 1.011}, "adsorption energy": {"r²SCAN+rVV10": -4.434, "rev-vdW-DF2": -4.467, "PBEsol": -5.303, "HSE06+D3(BJ)": -4.285}}, "not_found": ["PBEsol has no barrier for hopping in the easiest direction, as its search ended with no route whose site and highest saddle it had both matched to converged ones.", "r²SCAN+rVV10 has no barrier for hopping in any other direction, as it didn't converge on a saddle at the top of the path."], "agreement_between_methods": ["The barrier for hopping spans 0.063 eV among these 3 methods, or 6% of their mean size.", "The adsorption energy spans 1.018 eV among these 4 methods, or 22% of their mean size.", "They agree on the sign of each energy that more than one of them gives."], "routes_in_r²SCAN+rVV10": {"barrier for hopping, in the easiest direction": "The route runs along the dimer rows. On the corrected potential the route has 8 moves, of 0.1, 0.3, 0.3, 0.2, 0.4, 3.1, 0.4 and 0.1 Å, and advances by (2.7, 2.7) Å. A move of under 0.3 Å is the surface's own rearrangement, such as a dimer's flip. At its highest saddle it is mostly the surface's atoms that move."}, "sites_and_saddles_in_r²SCAN+rVV10": {"lowest site": {"nearest_neighbours_A": "1 H at 1.76, 1 Si at 2.49, 1 Si at 2.55, 1 Si at 2.57, 2 Si at 2.66, 1 H at 2.76, 1 Si at 2.77", "height_over_the_clean_slab's_outermost_atom_A": -0.76, "most_displaced_atom_of_the_slab": "H, by 2.99 Å, with its neighbours 1 Ta at 1.76 Å", "adatom's_Hirshfeld_moment_muB": 0.61, "cell's_moment_muB": 1.0, "highest_filled_and_lowest_empty_level_at_the_sampled_k_points_from_the_vacuum_eV": {"r²SCAN+rVV10": [-4.88, -4.2], "HSE06+D3(BJ)": [-5.1, -3.98]}, "atoms_around_the_adatom_A": "Ta 0.00 0.00 0.00; H -0.06 -0.16 1.75; Si 0.11 -2.43 -0.52; Si -2.51 0.18 -0.43; Si 2.44 0.66 -0.43; Si 0.65 2.47 -0.75; Si 1.49 -1.01 -1.96; H 0.12 2.68 0.66; Si -1.21 1.54 -1.96; Si 0.10 0.21 -3.37; H 1.18 -3.33 0.03; H -3.41 1.26 0.12"}, "saddle of the hop in the easiest direction": {"energy_over_the_lowest_site_eV": 1.024, "nearest_neighbours_A": "1 H at 1.77, 1 Si at 2.43, 1 Si at 2.58, 1 Si at 2.59, 1 Si at 2.64", "height_over_the_clean_slab's_outermost_atom_A": -1.06, "most_displaced_atom_of_the_slab": "Si, by 2.11 Å, with its neighbours 1 Ta at 2.43 Å", "adatom's_Bader_charge_e": 1.15, "adatom's_Hirshfeld_moment_muB": 0.17, "cell's_moment_muB": 1.0, "highest_filled_and_lowest_empty_level_at_the_sampled_k_points_from_the_vacuum_eV": {"r²SCAN+rVV10": [-4.9, -4.49], "HSE06+D3(BJ)": [-5.03, -4.36]}, "adatom's_rough_share_of_the_motion_along_the_path": 0.19, "atoms_around_the_adatom_A": "Ta 0.00 0.00 0.00; H -0.45 0.44 1.65; Si -1.48 1.68 -0.95; Si -1.95 -0.73 -1.52; Si 0.89 1.95 -1.45; Si 1.94 -1.78 -0.22; Si -0.58 -1.99 -2.98; H 2.59 -2.45 0.95; Si 0.72 -3.31 -1.52; Si 2.10 0.66 -3.00; Si 3.45 -0.62 -1.56; Si -2.86 -2.55 -0.32; Si 2.67 2.94 -0.29; H -3.25 -2.17 1.07; H 2.31 3.32 1.10"}, "other site 1": {"energy_over_the_lowest_site_eV": 0.047, "nearest_neighbours_A": "1 H at 1.77, 2 Si at 2.50, 1 Si at 2.52, 1 Si at 2.54, 1 Si at 2.56, 1 Si at 2.69, 1 Si at 2.86", "height_over_the_clean_slab's_outermost_atom_A": -1.16, "most_displaced_atom_of_the_slab": "H, by 3.15 Å, with its neighbours 1 Ta at 1.77 Å", "adatom's_Bader_charge_e": 1.19, "adatom's_Hirshfeld_moment_muB": 0.53, "cell's_moment_muB": 1.0, "highest_filled_and_lowest_empty_level_at_the_sampled_k_points_from_the_vacuum_eV": {"r²SCAN+rVV10": [-4.89, -4.29]}, "atoms_around_the_adatom_A": "Ta 0.00 0.00 0.00; H 0.92 -0.32 1.49; Si -2.49 0.24 -0.12; Si 0.12 -2.50 -0.02; Si -1.04 1.67 -1.57; Si 1.71 -1.21 -1.44; Si 0.74 2.45 0.01; Si 2.59 0.69 -0.16; Si 0.23 0.12 -2.84; H 3.26 0.40 1.14; H 1.06 -3.40 0.73; H -3.39 1.33 0.38"}, "other site 2": {"energy_over_the_lowest_site_eV": 0.345, "nearest_neighbours_A": "1 H at 1.76, 1 Si at 2.46, 1 Si at 2.49, 1 Si at 2.52, 1 Si at 2.63, 1 Si at 2.75, 1 Si at 2.81", "height_over_the_clean_slab's_outermost_atom_A": -1.05, "most_displaced_atom_of_the_slab": "H, by 2.64 Å, with its neighbours 1 Ta at 1.76 Å", "adatom's_Bader_charge_e": 1.16, "adatom's_Hirshfeld_moment_muB": 0.58, "cell's_moment_muB": 1.0, "highest_filled_and_lowest_empty_level_at_the_sampled_k_points_from_the_vacuum_eV": {"r²SCAN+rVV10": [-4.83, -4.19]}, "atoms_around_the_adatom_A": "Ta 0.00 0.00 0.00; H -0.38 -0.35 1.69; Si 2.43 -0.37 -0.08; Si -0.36 2.46 -0.13; Si 1.03 -1.70 -1.56; Si -1.82 1.07 -1.58; Si -0.91 -2.58 -0.27; Si -2.68 -0.80 -0.31; Si -0.37 -0.28 -2.94; H -3.17 -0.46 1.05; H -0.72 -3.13 1.10; H -1.37 3.38 0.50; Si 3.59 1.06 -1.52; Si 0.98 3.74 -1.56"}, "other site 3": {"energy_over_the_lowest_site_eV": 0.403, "nearest_neighbours_A": "1 H at 1.76, 1 H at 2.18, 1 Si at 2.34, 1 Si at 2.60, 1 Si at 2.63, 1 Si at 2.73", "height_over_the_clean_slab's_outermost_atom_A": -0.39, "most_displaced_atom_of_the_slab": "H, by 2.24 Å, with its neighbours 1 Ta at 1.76 Å", "adatom's_Bader_charge_e": 1.19, "adatom's_Hirshfeld_moment_muB": 0.61, "cell's_moment_muB": 1.0, "highest_filled_and_lowest_empty_level_at_the_sampled_k_points_from_the_vacuum_eV": {"r²SCAN+rVV10": [-4.71, -4.08]}, "atoms_around_the_adatom_A": "Ta 0.00 0.00 0.00; H -0.44 0.30 1.68; H -2.09 -0.54 0.34; Si 0.16 2.18 -0.84; Si 2.46 -0.41 -0.73; Si -2.13 -1.04 -1.15; Si -1.23 0.79 -2.31; H -0.13 -2.99 0.34; Si -0.46 -2.77 -1.11; Si 1.34 -1.82 -2.29; H 3.34 -1.43 -0.06; Si 0.02 -0.53 -3.75"}}, "in_the_other_searches": {"PBEsol": {"lowest site": {"nearest_neighbours_A": "1 H at 1.79, 2 Si at 2.49, 1 Si at 2.50, 1 Si at 2.52, 1 Si at 2.54, 1 Si at 2.64, 1 Si at 2.76", "size_of_the_adatom's_moment_muB": 0.43}}}, "clean_surface": {"band_edges_on_a_Γ_centred_2x2_mesh_from_the_vacuum_eV": {"r²SCAN+rVV10": [-5.19, -3.77], "HSE06+D3(BJ)": [-5.43, -3.59]}, "the_same_at_the_k_points_of_the_adatom's_runs,_which_can_miss_the_edges": {"r²SCAN+rVV10": [-5.24, -3.56], "HSE06+D3(BJ)": [-5.49, -3.37]}}, "free_atom": {"moment_muB": {"r²SCAN+rVV10": 3.0, "rev-vdW-DF2": 3.0, "PBEsol": 3.0, "HSE06+D3(BJ)": 3.0}}, "notes_on_the_results": {"doubts": ["The search in r²SCAN+rVV10 ended with a site or path that DFT hadn't converged and that might change a barrier.", "A start on or between the caps led to a structure in which the atom has sunk or reacted with the surface, 0.09 eV under the lowest site in r²SCAN+rVV10. So any barriers are those of a metastable adatom.", "r²SCAN+rVV10 converged on a lower saddle than the one given, which the search's last paths don't include, so it may have missed a lower route.", "The search met a structure in which the atom has gone beneath the surface, or displaced or reacted with its atoms, and which is 0.91 eV lower in PBEsol. So any barriers are those of a metastable adatom, and the barrier to that structure, which wasn't calculated, may be lower.", "In r²SCAN+rVV10 a path between sites that is lower than the hop leads down into a rearranged structure, on the corrected potential. It wasn't counted as a hop, so the atom may well sink or react before it hops, and no rates are given.", "At the lowest site one Si–H bond has gone from 1.49 to 3.42 Å, with that H 1.76 Å from the adatom. So the adsorption energy includes a partial or whole reaction with the surface, and a hop may break and remake such bonds. Routes on which the atom carries that H away weren't counted, and may be far easier."]}, "run_times": ["r²SCAN+rVV10 relaxation of a clean slab (80 atoms): 49 s on 16 vCPUs (AMD EPYC).", "search for sites and paths on the learned potential PET-MAD-S v1.6.0 (81 atoms): 4,011 s on 8 vCPUs (AMD EPYC).", "r²SCAN+rVV10 single points that steer the search in the DFT code, 96 runs (81 atoms): 46 to 389 s each on 16 vCPUs (AMD EPYC, AMD EPYC 9755, Intel Xeon, Intel Xeon 6975P-C, Intel Xeon Platinum 8488C).", "search for sites and paths on the learned potential PET-MAD-S v1.6.0, corrected to the DFT points so far, 21 runs (81 atoms): 3,032 to 14,739 s each on 16 vCPUs (AMD EPYC, Intel Xeon).", "r²SCAN+rVV10 points that settle a minimum, and its search for lower states, in the DFT code, 10 runs (81 atoms): 172 to 863 s each on 16 vCPUs (AMD EPYC, AMD EPYC 9755, Intel Xeon, Intel Xeon 6975P-C).", "r²SCAN+rVV10 points that settle a saddle, and its search for lower states, in the DFT code, 14 runs (81 atoms): 182 to 2,185 s each on 16 vCPUs (AMD EPYC, Intel Xeon, Intel Xeon 6975P-C).", "search for sites between the caps, on the learned potential PET-MAD-S v1.6.0 (81 atoms): 205 s on 16 vCPUs (AMD EPYC).", "search for sites between the caps, on the learned potential PET-OMat-S v1.0.0 (81 atoms): 110 s on 16 vCPUs (Intel Xeon).", "r²SCAN+rVV10 single points that steer the search in the DFT code, 65 runs (81 atoms): 12 to 32 s each on one H100.", "r²SCAN+rVV10 points that settle a saddle, and its search for lower states, in the DFT code, 17 runs (81 atoms): 32 to 160 s each on one H100.", "r²SCAN+rVV10 points that settle a minimum, and its search for lower states, in the DFT code, 8 runs (81 atoms): 32 to 74 s each on one H100.", "r²SCAN+rVV10 single point of a clean slab, with the search for lower states, in the DFT code (80 atoms): 44 s on 16 vCPUs (AMD EPYC).", "r²SCAN+rVV10 states of a free atom in the DFT code (1 atoms): 64 s on 8 vCPUs (AMD EPYC).", "r²SCAN+rVV10 single point of a clean slab, for its band edges, in the DFT code (80 atoms): 6 s on one H200.", "rev-vdW-DF2 relaxation of a clean slab, 2 runs (80 atoms): 25 to 51 s each on 16 vCPUs (AMD EPYC).", "rev-vdW-DF2 single point of a clean slab, with the search for lower states, in the DFT code (80 atoms): 38 s on 16 vCPUs (AMD EPYC).", "rev-vdW-DF2 states of a free atom in the DFT code (1 atoms): 44 s on 8 vCPUs (AMD EPYC).", "rev-vdW-DF2 points that settle a minimum, and its search for lower states, in the DFT code, 2 runs (81 atoms): 27 to 33 s each on one H100.", "rev-vdW-DF2 points that settle a saddle, and its search for lower states, in the DFT code, 2 runs (81 atoms): 29 to 58 s each on one H100.", "PBEsol relaxation of a clean slab, 2 runs (80 atoms): 16 to 35 s each on 16 vCPUs (AMD EPYC).", "PBEsol single point of a clean slab, with the search for lower states, in the DFT code (80 atoms): 31 s on 16 vCPUs (AMD EPYC).", "PBEsol states of a free atom in the DFT code (1 atoms): 22 s on 8 vCPUs (AMD EPYC).", "PBEsol points that settle a minimum, and its search for lower states, in the DFT code, 4 runs (81 atoms): 31 to 86 s each on one H100.", "PBEsol points that settle a saddle, and its search for lower states, in the DFT code, 3 runs (81 atoms): 49 to 62 s each on one H100.", "PBEsol single points that steer the search in the DFT code, 23 runs (81 atoms): 13 to 28 s each on one H100.", "HSE06+D3(BJ) single point of a clean slab, with the search for lower states, in the DFT code (80 atoms): 23 s on one H200.", "HSE06+D3(BJ) states of a free atom in the DFT code (1 atoms): 63 s on 8 vCPUs (AMD EPYC).", "HSE06+D3(BJ) single point of a clean slab, for its band edges, in the DFT code (80 atoms): 9 s on one H200.", "HSE06+D3(BJ) single points, with the search for lower states, in the DFT code (81 atoms): 89 s on one H100."]}